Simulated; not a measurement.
{"formula": "AgSe4", "space_group": "P2_1/c", "property": "optical response and colour of a metal", "method": {"name": "r²SCAN+rVV10", "program": "dft", "known_error": "In our tests on 21 metals, its reflectance near 633 nm missed the measured one by 4 percentage points in the median, but by 19 to 28 in copper, TiN and AuAl₂, and in an earlier test by 38 in VN."}, "notes": ["The spectrum is that of independent particles, without local fields or spin–orbit coupling. The free electrons' damping isn't calculated, but taken as 0.1 eV. The transitions between bands are smeared by 0.1 eV, and their lifetimes, which would smooth peaks and dips, are left out.", "A reflectance is a flat surface's at normal incidence, and the colour is that of its mirror reflection in daylight. They and ε are means over polarisations. The film is free-standing and has that mean ε, and the sunlight is AM1.5G. The sphere is far smaller than the wavelength, and a value for a range is a mean over photon energy.", "r²SCAN+rVV10 puts the filled d bands of Ag too high, so any transitions from them begin too low, in a true metal by some tenths of an eV.", "The lowest plasmon is taken as the first energy at which ε₁ rises through zero with an ε₂ under 2, or under 5 if that zero is sharp. The strongest peak of energy loss can lie far higher."], "structure": {"cell": {"a": 5.466, "b": 6.273, "c": 7.883, "beta": 113.75}, "sites": [["Ag", "2a", 0, 0, 0], ["Se", "4e", 0.2798, 0.1455, 0.5972], ["Se", "4e", 0.2838, 0.7069, 0.8123]], "relaxed_in": "r²SCAN+rVV10", "starting_structure": "a calculated one from the Alexandria database"}, "values": {"unscreened_plasma_energy_of_free_electrons_eV": 2.82, "least_unscreened_plasma_energy_over_polarisations_eV": 1.84, "polarisation_of_plasmon_and_onset": "in the direction in which the crystal conducts best", "lowest_plasmon_eV": 3.45, "interband_onset_eV": null, "width_of_clear_window_above_plasmon_eV": 0.0, "reflectance_percent": {"450 nm": 42, "550 nm": 54, "633 nm": 58, "650 nm": 58}, "permittivity_at_633_nm": {"ε1": -2.8, "ε2": 11}, "interband_ε2": {"0.5 eV": 25, "0.75 eV": 39, "1 eV": 25, "1.25 eV": 16, "1.5 eV": 16, "2 eV": 11, "3 eV": 3.7, "5 eV": 6.2}, "plasmonic_quality_−ε1/ε2_at_633_nm": 0.24, "colour_CIELAB": {"L*": 79, "a*": -2, "b*": 13, "C*": 13}, "sunlight_absorbed_by_an_opaque_piece_percent": 47, "daylight_through_a_10_nm_film_percent": 42, "width_of_hyperbolic_range_eV": 0.0, "absorption_of_a_small_sphere_in_water_um2_per_um3": {"400 to 700 nm": 39, "700 to 1350 nm": 6.1}, "mean_interband_ε2_from_800_to_2500_nm": 25}, "ground_state": {"method": "r²SCAN+rVV10", "program": "dft", "energy_above_hull_meV_per_atom": 93, "magnetic_order": "none"}, "notes_on_the_results": {"notes": ["The free electrons' plasma energy is 2.82 eV (3.6 along b, 2.7 at 52° from c and 1.8 at 28° from a). The plasmon is given for light polarised in the direction in which the crystal conducts best. That polarisation's ε₁ first rises through zero at 0.52 eV, but with an ε₂ of 48 that is too damped to count as a plasmon. The lowest zero that is sharp, or has little loss, is the plasmon at 3.45 eV.", "Up to 8 eV, the mean ε₂ of the transitions between bands has local peaks of 39 at 0.8 eV and 6.4 at 5.2 eV. For light polarised in the direction in which the crystal conducts best, the ε₂ of the transitions between bands is already over 1 at 0.3 eV, the lowest energy that is looked at, so no onset is given. It is over 1 at the plasmon, so no clear window, in which it would stay under 1, opens there.", "At 633 nm, by axis, ε is −9.8 + 8.1i along b, −5.7 + 9.1i nearly perpendicular to the ab plane and 7.3 + 17i at 3° from a. Depending on the polarisation, the reflectance runs from 46 to 70%, a contrast of 24 points.", "Between 0.5 and 5 eV, a small sphere of it in water absorbs with its most prominent peak at 2.77 eV, where its cross-section for each volume is 59 μm² per μm³ and ε is −3.0 + 3.0i for the polarisation that absorbs most. The sphere's plasmon needs ε₁ near −3.5 and a small ε₂.", "From 5.24 eV to 8 eV, the highest that is looked at, ε₁ is negative for one polarisation and positive for another, and that is the widest of several such stretches. But to count as hyperbolic it has to be larger in size than ε₂ in both, and no such range is 0.05 eV wide. Within that stretch it comes nearest at 7.20 eV, where ε is −2.1 + 5.8i nearly perpendicular to the bc plane and 2.7 + 4.1i at 3° from c."]}, "run_times": {"this_property": ["r²SCAN+rVV10 single point with independent-particle optics (10 atoms, 240 k-points, 120-point k-mesh for the optics, 153 bands, k·p interpolation between the k-points): 42 s on 16 vCPUs (Intel Xeon)."]}}